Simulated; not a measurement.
{"formula": "CsH5P2O6", "space_group": "C2/c", "property": "band gap", "method": {"name": "HSE06, without phonons or spin–orbit coupling, but for the values that name the coupling", "program": "dft"}, "notes": ["HSE06's band edges were sought on its k-mesh, at points where the ground state's bands lie at or near their edges, and where its own levels pointed to a narrower gap. So a place that symmetry doesn't fix is usually taken from those bands, and is only rough.", "Coordinates of k are in the reciprocal axes of the conventional cell."], "values": {"band_gap_eV": 8.21, "gap_type": "direct", "valence_top_at": "near k = (0, 0.38, 0)", "conduction_bottom_at": "near k = (0, 0.38, 0)", "least_direct_gap_eV": 8.21, "band_gap_with_spin_orbit_eV": 8.21}, "structure": {"cell": {"a": 10.235, "b": 12.148, "c": 6.894, "beta": 119.06}, "sites": [["Cs", "4e", 0, 0.182, 0.25], ["H", "4e", 0, 0.9011, 0.25], ["H", "8f", 0.1396, 0.3449, 0.8696], ["H", "8f", 0.1879, 0.4325, 0.404], ["P", "8f", 0.2329, 0.4049, 0.0609], ["O", "8f", 0.1129, 0.0984, 0.9245], ["O", "8f", 0.1712, 0.4742, 0.518], ["O", "8f", 0.225, 0.3587, 0.2572]], "relaxed_in": "r²SCAN", "starting_structure": "a calculated one from the Materials Cloud three-dimensional crystals database, as copied in the data set Massive Atomic Diversity"}, "ground_state": {"method": "r²SCAN", "program": "dft", "energy_above_hull_meV_per_atom": 19, "band_gap_eV": 7.14, "magnetic_order": "none"}, "notes_on_the_results": {"notes": ["The valence bands are as high at Γ, to within 0.01 eV.", "Spin–orbit coupling doesn't change the gap in r²SCAN on this structure, and so is taken not to change HSE06's."], "on_the_method": {"known_error": "In our tests on 19 crystals other than halides to which it gave over 6 eV, HSE06 missed the measured gap, mostly an edge of absorption, by 0.65 eV on average, and was usually too narrow."}}, "run_times": {"this_property": ["HSE06 single point with band energies (28 atoms, 18 k-points, bands at 5 k-points): 28 s on 16 vCPUs (AMD EPYC).", "r²SCAN+SOC single point with band energies (28 atoms, 36 k-points, with a search for the band edges over many further k-points): 17 s on 16 vCPUs (AMD EPYC).", "Together these used 12 vCPU-minutes.", "Of these, the runs added for a study of the band edges with spin–orbit coupling (methods run: r²SCAN+SOC) used 4.5 vCPU-minutes.", "A calculation may also rest on runs that weren't added for it."]}}